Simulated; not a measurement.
{"formula": "SmDyNCl3", "space_group": "C2/m", "property": "relaxed structure and formation energy", "method": {"name": "r²SCAN+rVV10", "program": "our DFT code"}, "notes": ["A learned potential took the relaxation's first steps, and DFT finished it. No distortion of lower symmetry was looked for, except any that an order of spins or orbitals brings, so the crystal may be unstable against one.", "The hull is built from a list of measured and predicted phases of these elements, in the same method. Most of those were relaxed by a learned potential and then loosely by DFT, which in a few left the potential's cell as it was.", "A label such as Cl1 counts that element's sites, in the structure's order.", "Our list of phases has no other structure of this formula, so none was compared.", "Sm and Dy are calculated as trivalent, with their 4f electrons held in the core, so those moments and levels are left out. Their PAW files are pslibrary's, regenerated with an added f projector that was set by agreement with VASP.", "Holding 4f in the core leaves false steps in formation energy from one lanthanide to the next. The energy above the hull mostly cancels these steps. A frozen 4f shell overstates the lanthanides' contraction. In our r²SCAN tests against measured cells, insulators' volumes were typically 2% too large with Pr or Nd and 1 to 2% too small with Dy to Tm, against 0.5% too large with Y, La or Lu. Sm's empty 4f level may really lie below the conduction band, and narrow the gap.", "The gap in r²SCAN+rVV10 is usually too narrow, unless a real 4f level lies inside it."], "structure": {"cell": {"a": 15.382, "b": 3.878, "c": 10.402, "beta": 118.19}, "sites": [["Sm", "4i", 0.1364, 0, 0.2943], ["Dy", "4i", 0.4102, 0, 0.0484], ["N", "4i", 0.426, 0, 0.8457], ["Cl", "4i", 0.0578, 0, 0.7481], ["Cl", "4i", 0.2268, 0, 0.111], ["Cl", "4i", 0.3413, 0, 0.4831]], "relaxed_in": "r²SCAN+rVV10", "before_relaxation": {"source": "a calculated one from the Open Quantum Materials Database", "space_group": "C2/m", "cell": {"a": 16.36, "b": 3.902, "c": 10.8, "beta": 120.79}, "sites": [["Sm", "4i", 0.1376, 0, 0.2922], ["Dy", "4i", 0.4158, 0, 0.0451], ["N", "4i", 0.4257, 0, 0.8463], ["Cl", "4i", 0.0497, 0, 0.7543], ["Cl", "4i", 0.2188, 0, 0.1101], ["Cl", "4i", 0.3363, 0, 0.4867]]}}, "values": {"formation_energy_eV_per_atom": -2.53, "energy_above_hull_meV_per_atom": 8, "band_gap_eV": 2.28, "gap_is_direct": false, "least_direct_gap_eV": 3.04, "density_g_per_cm3": 5.26, "volume_Å3_per_atom": 22.78, "magnetic_order_without_4f_moments": "none", "dimensions_of_bonding": 3, "is_polar": false, "nearest_neighbours_Å": {"Dy–N": 2.22, "Sm–N": 2.34, "Dy–Cl": 2.74, "Sm–Cl": 2.81}, "neighbours": {"Sm": "2 N at 2.34 Å (112° apart) and 5 Cl at 2.81 to 2.91 Å", "Dy": "2 N at 2.22 and 2.23 Å (82° apart) and 5 Cl (2 at 2.74, 2 at 2.76 and 1 at 3.18 Å)", "N": "2 Dy at 2.22 and 2.23 Å and 2 Sm at 2.34 Å", "Cl1": "2 Dy at 2.74 Å and 1 Sm at 2.81 Å", "Cl2": "3 Dy (2 at 2.76 and 1 at 3.18 Å) and 1 Sm at 2.84 Å", "Cl3": "3 Sm (1 at 2.82 and 2 at 2.91 Å)"}, "shortest_distances_of_other_pairs_Å": {"Dy–Dy": 3.36, "Sm–Dy": 3.74, "Sm–Sm": 3.88}, "lowest_mixture_of_other_formulas": [{"formula": "Dy2NCl3", "space_group": "Pbcn", "share_of_atoms": 0.5, "formation_energy_eV_per_atom": -2.553, "structure_is_by_analogy": true}, {"formula": "Sm2NCl3", "space_group": "Pbcn", "share_of_atoms": 0.5, "formation_energy_eV_per_atom": -2.523, "structure_is_by_analogy": true}], "energy_above_that_mixture_meV_per_atom": 8}, "notes_on_the_results": {"notes": ["Through its 2 N and 5 Cl, Sm shares edges with 4 Sm and 4 Dy, and a corner with 1 Dy. Through its 2 N and 5 Cl, Dy shares edges with 4 Sm and 5 Dy, and a corner with 1 Sm.", "The crystal's strongest bonds, judged by their lengths, formed layers before its relaxation, and now form a three-dimensional network. A bond that joins them, Dy–Cl, has shortened from 3.63 to 3.18 Å.", "The formation energy is relative to rhombohedral Sm, hcp Dy (taken without spin, though weak 5d moments would lower that metal by about 20 meV per atom in r²SCAN with 4f frozen), N₂ molecules and Cl₂ molecules.", "No moments survive from a start with parallel spins.", "The band gap is indirect, from the zone-boundary point k = (0.5, 0.5, 0) to the zone-boundary point k = (1, 0, 0). The least direct gap lies at the zone-boundary point k = (1, 0, 0). Here k is in the reciprocal axes of the conventional cell."], "on_the_method": {"known_error": "On compounds with a large volume per atom in our tests, it missed measured formation enthalpies by 0.06 eV per atom and volumes by 1.7% on average. Its competing phases and elements may have used any of our builds. Put on one zero, their energies agreed within 0.13 meV per atom in nine of ten, but about one magnetic run in fifty ended in another state."}}, "run_times": {"relaxation_and_ground_state": ["The learned potential PET-OMat, first guess at the structure, which DFT may not use (12 atoms): 8 s on 4 vCPUs (AMD EPYC).", "Our DFT code, r²SCAN+rVV10 single point (12 atoms, 36 k-points, spin-polarised): 17 s on 4 vCPUs (Intel Xeon).", "Our DFT code, r²SCAN+rVV10 single point (12 atoms, 144 k-points): 7 s on 16 vCPUs (Intel Xeon).", "Our DFT code, r²SCAN+rVV10 relaxation, 2 runs (12 atoms, 36 k-points): 8 s (2 steps) and 14 s (8 steps) on 16 vCPUs (Intel Xeon).", "Our DFT code, r²SCAN+rVV10 single point with band energies, 2 runs (12 atoms, 36 k-points): 7 s (bands at 99 k-points) and 13 s (bands at 47 k-points) on 16 vCPUs (Intel Xeon).", "Our DFT code, r²SCAN+rVV10 single point with band energies (12 atoms, 36 k-points, bands at 25 k-points): 17 s on 4 vCPUs (Intel Xeon).", "Together these used 16 vCPU-minutes."]}}